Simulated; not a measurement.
{"formula": "NbNi2TeSe2", "space_group": "P2_1/m", "property": "orbital make-up of the electronic states", "method": {"name": "r²SCAN+rVV10, with Löwdin's projections of the states", "program": "our DFT code", "known_error": "In our tests on 61 crystals, our DFT code and VASP agreed within 0.05 eV on a centre and 1 point on a share nine times in ten, but another choice of orbitals often changes a share by 10 to 60% of itself, and typically moves a centre by 0.1 eV, or by 0.3 for an early metal's d and 0.7 for a metal's p."}, "notes": ["Our DFT code projects the states on free atoms' orbitals, made orthogonal by Löwdin's method, and our own script averages over energy, so counts and shares are approximate.", "A shell's centre is the mean energy of the middle 80% of its filled states, over all its element's atoms, and its marks are the means around their 10% and 90% points. Its count includes its share of the bonds, so a formally empty shell has one too.", "Energies are from the Fermi level, and states are counted down to −12 eV, or −17 for Nb 4d, Te 5s, Te 5p and Se 4p. A shell may have gaps between its marks, so its centre is a mean and needn't be a level. Weight in a distant band can pull a mark far out, and the centre too.", "Densities of states are of both spins, and are converged to about 5%, except beside narrow peaks and in dips. Those at the Fermi level are averaged over about 0.1 eV, so beside a steep edge they take in its tail.", "The rest of the states lies in shells that aren't named, such as most elements' outer s, or in no orbital, as between the atoms. Most metals' empty p shells aren't projected on, so their neighbours' counts and shares take in part of that weight.", "These states are calculated without spin–orbit coupling, which would split Se 4p and Te 5p."], "structure": {"cell": {"a": 7.343, "b": 3.685, "c": 9.777, "beta": 107.32}, "sites": [["Ni", "2e", 0.0419, 0.25, 0.4303], ["Ni", "2e", 0.5867, 0.25, 0.0882], ["Nb", "2e", 0.2144, 0.25, 0.7093], ["Te", "2e", 0.7183, 0.25, 0.5052], ["Se", "2e", 0.5631, 0.25, 0.841], ["Se", "2e", 0.9308, 0.25, 0.171]], "relaxed_in": "r²SCAN+rVV10", "starting_structure": "a calculated one from the Open Quantum Materials Database"}, "values": {"filled_shells": {"Ni 3d": {"electrons_per_atom": 8.8, "centre_eV": -1.94, "lower_mark_eV": -4.0, "upper_mark_eV": -0.6}, "Nb 4d": {"electrons_per_atom": 4.3, "centre_eV": -3.04, "lower_mark_eV": null, "upper_mark_eV": -0.6}, "Te 5s": {"electrons_per_atom": 1.8, "centre_eV": -11.64, "lower_mark_eV": -12.5, "upper_mark_eV": -6.4}, "Te 5p": {"electrons_per_atom": 4.2, "centre_eV": -3.45, "lower_mark_eV": -5.9, "upper_mark_eV": -0.7}, "Se 4p": {"electrons_per_atom": 4.4, "centre_eV": -3.83, "lower_mark_eV": -5.5, "upper_mark_eV": -1.2}}, "states_at_the_fermi_level_per_eV_per_atom": 0.49, "mean_states_per_eV_per_atom_in_ranges_from_the_fermi_level": {"−1.5 to 0 eV": 1.13, "−0.3 to 0 eV": 0.88, "0 to 0.3 eV": 0.34, "0 to 1.5 eV": 0.39}, "shares_at_the_fermi_level_percent": {"Ni 3d": 49, "Se 4p": 21, "Nb 4d": 14, "Te 5p": 12, "the rest": 3}, "states_at_the_fermi_level_per_eV_per_atom_of_its_element": {"Ni 3d": 0.72, "Nb 4d": 0.42, "Te 5s": 0.008, "Te 5p": 0.36, "Se 4p": 0.3}}, "ground_state": {"method": "r²SCAN+rVV10", "program": "our DFT code", "energy_above_hull_meV_per_atom": 25, "magnetic_order": "none"}, "notes_on_the_results": {"notes": ["Part of Nb 4d lies far down, among the s bands, which pull its lower mark down to −7.6 eV, so that isn't given as a value.", "Within 1.5 eV of the Fermi level the density of states, per eV and atom and averaged over about 0.1 eV, is highest (1.68) at −1.25 eV. It stays above half of that from −2.28 to −0.53 eV, which reaches beyond those 1.5 eV. Within 1.5 eV of the Fermi level it is lowest (0.12) at +0.50 eV."]}, "run_times": {"this_property": ["Our DFT code, r²SCAN+rVV10 single point with density of states (12 atoms, 200 k-points, 1,260-point k-mesh for the density of states): 61 s on 16 vCPUs (AMD EPYC)."]}}